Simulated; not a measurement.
{"formula": "Tl2Ba2CaCu2O8", "space_group": "I4/mmm", "property": "magnetic ground state among collinear orders", "method": {"name": "r²SCAN+U (U = 3 eV on Cu)", "program": "dft", "known_error": "It can choose the wrong order, or give one to a crystal that really has none, and on three antiferromagnets of divalent Cu in our tests, r²SCAN with a U made the strongest coupling 1.3 to 1.9 times the measured one. Its competing phases and elements may have used one too. Put on one zero, their energies agreed within 0.13 meV per atom in nine of ten, but about one magnetic run in fifty ended in another state."}, "notes": ["The moments are spins alone, and a site's is that within a sphere whose radius is about 0.4 of its atom's shortest bond.", "The values with spin–orbit coupling rest on a further run, with no atom moved and the spins started along c. All the others leave it out.", "In our tests on ten oxides and oxychlorides of divalent Cu, the gap in r²SCAN with a U missed measured ones by 0.4 eV on average, and was from 1.0 too narrow to 0.4 too wide.", "Where Cu is beyond divalent, the gap and the moments can be false: r²SCAN with a U gave both to LaCuO₃, whose films are paramagnetic metals (Wang et al., arXiv:2504.07369, 2025)."], "caution": "Some of these results are doubtful; see the notes after them.", "structure": {"cell": {"a": 3.863, "c": 29.902}, "sites": [["Tl", "4e", 0, 0, 0.2878], ["Ba", "4e", 0, 0, 0.1159], ["Ca", "2a", 0, 0, 0], ["Cu", "4e", 0, 0, 0.4496], ["O", "4e", 0, 0, 0.2197], ["O", "4e", 0, 0, 0.3541], ["O", "8g", 0, 0.5, 0.052]], "relaxed_in": "r²SCAN+U (U = 3 eV on Cu)", "starting_structure": "a calculated one from the Materials Project"}, "values": {"magnetic_order": "antiferromagnetic", "kind_of_order_is_decided_in_this_method": true, "net_moment_μB_per_formula_unit": 0.0, "site_moments_μB": {"Cu": [0.55, -0.55]}, "with_spin_orbit": {"sizes_of_spin_moments_μB": {"Cu": 0.55}}, "without_it_on_the_same_k_points": {"sizes_of_spin_moments_μB": {"Cu": 0.55}}, "list_of_orders": [{"order": "the ground state's order (spins opposed in all of the Cu–Cu pairs at 3.02 Å, all at 3.85 Å and half at 12.26 Å)", "energy_meV_per_magnetic_atom": -139}, {"order": "spins opposed in none of the Cu–Cu pairs at 3.02 Å, all at 3.85 Å and half at 12.26 Å", "energy_meV_per_magnetic_atom": -136}, {"order": "spins opposed in all of the Cu–Cu pairs at 3.02 Å, half at 3.85 Å and half at 12.26 Å", "energy_meV_per_magnetic_atom": -31}, {"order": "spins opposed in none of the Cu–Cu pairs at 3.02 Å, half at 3.85 Å and half at 12.26 Å", "energy_meV_per_magnetic_atom": -31}, {"order": "parallel spins (0.4 μB on Cu)", "energy_meV_per_magnetic_atom": 0}]}, "ground_state": {"method": "r²SCAN+U", "program": "dft", "energy_above_hull_meV_per_atom": 2}, "notes_on_the_results": {"notes": ["By their coarse meshes of k-points, the list's energies can be several meV off.", "Spins are opposed in all of the Cu–Cu pairs at 3.02 Å and in all at 3.86 Å. The pairs that O bridges at over 140° are Cu–O–Cu at 3.86 Å (177°), all opposed.", "This is the lowest state found from nine collinear starts. The list's distances and energies, per Cu, are from rougher runs with fewer k-points, on the structure relaxed from parallel spins. With the two compared states relaxed and with the full k-points, this state lies 147 meV per Cu below parallel spins. The list leaves out further states, from −8.7 up.", "The electrons with a U may settle in several states, and this is the lowest that a search found in this cell."]}}